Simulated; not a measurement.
{"formula": "Ca3As2", "space_group": "R-3c", "property": "electric field gradients and quadrupole couplings", "method": {"name": "r²SCAN+rVV10", "program": "dft", "known_error": "In our tests on 74 crystals, 83 quadrupole couplings of various elements lay typically 10% from the measured ones, and within 25% four times in five, though small ones can be far off."}, "notes": ["The gradients are for atoms at rest. Vzz is the tensor's principal value of largest size. A coupling is the size of eQVzz/h, for the isotope's tabulated quadrupole moment Q (Stone, IAEA, INDC(NDS)-0833, 2021).", "The remaining notes are on the crystal's structure and ground state.", "The gap in r²SCAN+rVV10 is typically 20 to 30% too narrow, by our tests."], "caution": "The crystal's structure or ground state is in some doubt; see the notes after the results.", "values": {"sites": {"Ca": {"Vzz_1e21_V_per_m2": 3.88, "asymmetry": 0.26, "isotope": "43Ca", "quadrupole_coupling_size_MHz": 3.83, "highest_NQR_line_MHz": 0.815}, "As": {"Vzz_1e21_V_per_m2": 1.12, "asymmetry": 0.0, "Vzz_axis": "along c", "isotope": "75As", "quadrupole_coupling_size_MHz": 8.43, "highest_NQR_line_MHz": 4.21}}}, "structure": {"cell": {"a": 7.448, "c": 19.195}, "sites": [["Ca", "18e", 0.2906, 0, 0.25], ["As", "12c", 0, 0, 0.1429]], "relaxed_in": "r²SCAN+rVV10", "starting_structure": "a calculated one, made by putting other elements into a structure from the Materials Project or the Crystallography Open Database and relaxing it with the learned potential PET-OMat"}, "ground_state": {"method": "r²SCAN+rVV10", "program": "dft", "energy_above_hull_meV_per_atom": 62, "magnetic_order": "none"}, "notes_on_the_results": {"notes": ["By Löwdin's projections, As's p orbital along the axis of Vzz holds 1.46 electrons, and the two across it 1.46 each on average. These counts move charge from anions to cations, so they compare only between sites with like neighbours, and to about 0.03 electron. In our tests an imbalance of under 0.2 electron followed the gradient poorly.", "The remaining notes are on the crystal's structure and ground state.", "The crystal lies 62 meV per atom above another structure of this formula, one from our own calculations in space group Pnma."]}, "run_times": {"this_property": ["r²SCAN+rVV10 single point with electric field gradients (10 atoms, 5×5×5 k-mesh): 17 s on 4 vCPUs (Intel Xeon).", "r²SCAN+rVV10 single point (10 atoms, 5×5×5 k-mesh): 21 s on 4 vCPUs (Intel Xeon).", "Together these used 2.5 vCPU-minutes."]}}